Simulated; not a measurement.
{"formula": "Y2IrAgC", "space_group": "P4/mmm", "property": "surface energy and work function", "of": {"face": "(0 0 1)", "termination": "half a plane of IrAg, with Y2C at 1.92 Å beneath it as cut"}, "method": {"name": "r²SCAN on a slab", "program": "dft", "known_error": "In our r²SCAN tests, work functions were 0.2 eV too low on average and up to 0.7 (37 faces of 16 crystals), and five elements' mean surface energies within 21% of measurement; compounds' are untested."}, "notes": ["The surface stress is rough: in our test on one face of a metal, it went from 0.8 to 1.9 N/m with the mesh and the thickness.", "The cut leaves half of one plane on each side, and a face that ends in a whole plane can have very different values.", "The cut breaks 15.9 Y–Ag (3.16 Å), 15.9 Y–Ir (3.16 Å), 7.9 Ir–Ag (3.55 Å) and 4.0 Ir–C (1.92 Å) bonds per nm², for the two new faces together.", "The slab is bare and stoichiometric. A learned potential (PET-OMat) chose its cut and starting positions, from which r²SCAN relaxed it. A reconstruction may have been missed, and no other thickness was tried.", "The values leave out spin–orbit coupling."], "values": {"surface_energy_J_per_m2": 2.03, "work_function_eV": 3.68, "tensile_surface_stress_averaged_over_directions_N_per_m": 1.0, "outer_atoms_move_out_from_slab_middle_A": {"Ir": -0.26, "Ag": -0.07}}, "structure": {"cell": {"a": 5.016, "c": 3.849}, "sites": [["Y", "2e", 0, 0.5, 0.5], ["Ir", "1a", 0, 0, 0], ["Ag", "1c", 0.5, 0.5, 0], ["C", "1b", 0, 0, 0.5]], "relaxed_in": "r²SCAN", "starting_structure": "a calculated one from the Open Quantum Materials Database", "slab": {"atoms": 40, "thickness_A": 15.4, "surface_cell": {"a": 5.02, "b": 10.03, "gamma": 90.0}}}, "ground_state": {"method": "r²SCAN", "program": "dft", "energy_above_hull_meV_per_atom": 0, "magnetic_order": "none"}, "notes_on_the_results": {"notes": ["Another cut of this face gives 2.08 J/m², as the mean of its two sides."]}, "run_times": {"this_property": ["The learned potential PET-OMat, first guess at the structure, which DFT may not use (5 atoms): 10 s on 4 vCPUs (AMD EPYC).", "The learned potential PET-OMat, screening and relaxations of candidate slabs, 3 runs (at most 112 atoms): from 65 s (1 face) to 5.3 min (12 faces) on 16 vCPUs (AMD EPYC), summing to 7.9 min.", "r²SCAN relaxation in a fixed cell, 5 runs (cell with vacuum): from 19 s (20 atoms, 60 k-points, 4 steps) to 2.0 min (40 atoms, 32 k-points, 6 steps) on 16 vCPUs, summing to 4.7 min.", "r²SCAN single point, 6 runs: from 15 s (10 atoms, 1,122 k-points) to 1.9 min (40 atoms, 66 k-points, cell with vacuum) on 16 vCPUs, summing to 4.1 min.", "r²SCAN single point, 3 runs (5 atoms): from 8 s (2,057 k-points) to 36 s (2,280 k-points) on 4 vCPUs, summing to 55 s.", "Together these used 4.5 vCPU-hours.", "These runs were for 5 cuts of its faces together."]}}